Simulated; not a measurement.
{"formula": "K4GdNp3O12", "space_group": "C2/m", "property": "orbital make-up of the electronic states", "method": {"name": "r²SCAN+U (U = 1 eV on Np), with Löwdin's projections of the states", "program": "dft", "known_error": "We haven't tested it with a U on an f shell, and without a U another choice of orbitals often changes a share by 10 to 60% of itself, and typically moves a centre by 0.1 eV, or by 0.3 for an early metal's d and 0.7 for a metal's p."}, "notes": ["The DFT code projects the states on free atoms' orbitals, made orthogonal by Löwdin's method, and our own script averages over energy, so counts and shares are approximate.", "A shell's centre is the mean energy of the middle 80% of its filled states, over all its element's atoms, and its marks are the means around their 10% and 90% points. Its count includes its share of the bonds, so a formally empty shell has one too.", "What a shell has below the lowest energy that is counted, as in the 2s bands of N, O and F, is left out, so its count can be short.", "r²SCAN puts Gd's filled 4f states about 3 eV too high, and its empty ones too low.", "Energies are from the valence-band top, and states are counted down to −12 eV, or −17 for K 3p. A shell may have gaps between its marks, so its centre is a mean and needn't be a level. Weight in a distant band can pull a mark far out, and the centre too.", "The U lowers the filled states of the shell that it acts on and raises the empty ones, so these figures depend on its size.", "In reality the 5f states of Np are much changed by spin–orbit coupling and by correlation, which are left out, so their figures are only a rough guide.", "The shares of the highest filled and the lowest empty state are means over any states that are degenerate with them. Those within 0.3 eV can differ, since a flatter band nearby can outweigh that state.", "The rest of the states lies in shells that aren't named, such as most elements' outer s, or in no orbital, as between the atoms. Most metals' empty p shells aren't projected on, so their neighbours' counts and shares take in part of that weight.", "The d shells of Gd and Np are wide enough to take in part of the neighbours' states, so their weight in the filled states can be too high.", "These states are calculated without spin–orbit coupling, which would split Gd 4f.", "The remaining notes are on the crystal's structure and ground state.", "One compound that might be among its lowest competing phases, GdNp₅O₁₂ (structure by analogy, space group C2/m, with 18 atoms in its primitive cell), went uncalculated, so the energy above the hull may be too low.", "The ground state's moments on neptunium are the spins alone, without the orbital moments that spin–orbit coupling brings. The real moments on neptunium, and their order, may be quite different, or they may vanish.", "With spin–orbit coupling a gap in r²SCAN+U is usually too narrow, so it needn't be nearer the real one than the gap without.", "r²SCAN+U can choose the wrong magnetic order, or give one to a crystal that really has none.", "With a U, an order of the f orbitals can distort a crystal far more than it really does."], "caution": "The crystal's structure or ground state is in some doubt; see the notes after the results.", "values": {"filled_shells": {"K 3p": {"electrons_per_atom": 6.0, "centre_eV": -12.79, "lower_mark_eV": -12.9, "upper_mark_eV": -12.7}, "Gd 5d": {"electrons_per_atom": 1.1, "centre_eV": -3.5, "lower_mark_eV": -4.7, "upper_mark_eV": -1.9}, "Gd 4f": {"electrons_per_atom": 7.1, "centre_eV": -3.31, "lower_mark_eV": -3.8, "upper_mark_eV": -2.6}, "Np 6d": {"electrons_per_atom": 1.6, "centre_eV": -3.86, "lower_mark_eV": -4.7, "upper_mark_eV": -2.8}, "Np 5f": {"electrons_per_atom": 3.6, "centre_eV": -2.07, "lower_mark_eV": -3.5, "upper_mark_eV": -0.5}, "O 2p": {"electrons_per_atom": 4.7, "centre_eV": -2.85, "lower_mark_eV": -4.3, "upper_mark_eV": -1.4}}, "shares_within_0.3_eV_of_the_valence_band_top_percent": {"Np 5f": 76, "O 2p": 21, "Np 6d": 1, "the rest": 2}, "shares_within_0.3_eV_of_the_conduction_band_bottom_percent": {"Np 5f": 88, "O 2p": 8, "Np 6d": 1, "the rest": 2}, "shares_of_the_highest_filled_state_percent": {"Np 5f": 73, "O 2p": 24, "Np 6d": 1, "the rest": 2}, "shares_of_the_lowest_empty_state_percent": {"Np 5f": 96, "O 2p": 2, "the rest": 2}, "other_spins_edge_below_the_valence_band_top_eV": 1.05, "other_spins_edge_above_the_conduction_band_bottom_eV": 0.06, "top_and_bottom_have_opposite_spins": false}, "structure": {"cell": {"a": 12.087, "b": 8.583, "c": 8.553, "beta": 134.83}, "sites": [["K", "4e", 0.25, 0.25, 0], ["K", "4f", 0.25, 0.25, 0.5], ["Gd", "2a", 0, 0, 0], ["Np", "2b", 0, 0.5, 0], ["Np", "2c", 0, 0, 0.5], ["Np", "2d", 0, 0.5, 0.5], ["O", "4g", 0, 0.2665, 0], ["O", "4h", 0, 0.2611, 0.5], ["O", "4i", 0.0028, 0, 0.2715], ["O", "4i", 0.2589, 0, 0.7659], ["O", "4i", 0.2661, 0, 0.2619], ["O", "4i", 0.4941, 0, 0.7453]], "relaxed_in": "r²SCAN+U (U = 1 eV on Np)", "starting_structure": "a guess, made by putting other elements into another crystal's structure, and relaxing or resizing it with learned potentials"}, "ground_state": {"method": "r²SCAN+U", "program": "dft", "energy_above_hull_meV_per_atom": 1, "magnetic_order": "ferrimagnetic", "kind_of_order_is_decided_in_this_method": false}, "notes_on_the_results": {"notes": ["The highest energy at which K 3p holds most of the states is −12.70 eV, and the next band begins 7.55 eV above that.", "The remaining notes are on the crystal's structure and ground state.", "The crystal's relaxation began in space group Im-3m with 20 atoms in the primitive cell, and didn't keep that symmetry.", "The magnetic order is undecided, since the lowest states are too close to rank with confidence.", "The electrons with a U may settle in several states, and this is the lowest that a search found in this cell."]}, "run_times": {"this_property": ["r²SCAN+U single point with density of states (20 atoms, 4×4×4 k-mesh, 9×9×9 k-mesh for the density of states, spin-polarised): 4.3 min on 16 vCPUs (Intel Xeon)."]}}